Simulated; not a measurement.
{"formula": "LiLuSe2", "space_group": "R-3m", "property": "band gap", "method": {"name": "HSE06, without phonons or spin–orbit coupling, but for the values that name the coupling", "program": "dft", "known_error": "In our tests on 150 semiconductors to which it gave 1 to 4 eV, HSE06 missed the measured gap by 0.3 eV on average, and was up to about 1 eV too narrow in ionic ones."}, "notes": ["HSE06's band edges were sought on its k-mesh, at points where the ground state's bands lie at or near their edges, and where its own levels pointed to a narrower gap. So a place that symmetry doesn't fix is usually taken from those bands, and is only rough.", "The change that spin–orbit coupling makes to the gap is from HSE06 made self-consistent with it.", "In our tests on 16 gaps under 4 eV, HSE06 with the coupling was 0.2 eV narrower than measured on average, and it can be 1 eV narrower in an ionic crystal.", "Coordinates of k are in the reciprocal axes of the conventional cell."], "caution": "The crystal's structure or ground state is in some doubt; see the notes after the results.", "values": {"band_gap_eV": 2.52, "gap_type": "indirect", "valence_top_at": "near k = (0.05, 0.05, 0)", "conduction_bottom_at": "zone-boundary point k = (0, 0.5, 1)", "least_direct_gap_eV": 3.88, "least_direct_gap_at": "near k = (0.02, 0.38, 1.13)", "band_gap_with_spin_orbit_eV": 2.37, "valence_top_with_spin_orbit_at": "Γ", "least_direct_gap_with_spin_orbit_eV": 3.77}, "structure": {"cell": {"a": 3.98, "c": 19.406}, "sites": [["Li", "3a", 0, 0, 0], ["Lu", "3b", 0, 0, 0.5], ["Se", "6c", 0, 0, 0.2492]], "relaxed_in": "r²SCAN", "starting_structure": "a calculated one, made by putting other elements into a structure from the Materials Project or the Crystallography Open Database and relaxing it with the learned potential PET-OMat"}, "ground_state": {"method": "r²SCAN", "program": "dft", "energy_above_hull_meV_per_atom": 0, "band_gap_eV": 2.09, "magnetic_order": "none"}, "notes_on_the_results": {"notes": ["The remaining notes are on the crystal's structure and ground state.", "Learned potentials relaxed some other structures of this formula and put them higher, and DFT didn't calculate them, so one may still be lower."]}, "run_times": {"this_property": ["HSE06 single point with band energies (4 atoms, 108 k-points, bands at 5 k-points): 11 s on 16 vCPUs (AMD EPYC).", "r²SCAN+SOC single point with band energies (4 atoms, 64 k-points, with a search for the band edges over many further k-points): 11 s on 4 vCPUs (AMD EPYC).", "HSE06+SOC single point with band energies (4 atoms, 108 k-points, bands at 2 k-points): 60 s on 16 vCPUs (AMD EPYC).", "Together these used 20 vCPU-minutes."]}}